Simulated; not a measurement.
{"formula": "PdCrF6", "space_group": "P-1", "property": "Bader charges", "method": {"name": "r²SCAN+U (U = 1 eV on Cr), with Bader's analysis of the density", "program": "our DFT code", "known_error": "In our tests on over 100 crystals, our DFT code's and VASP's mean charges of an element differed by 0.01 e in the median, and by about 0.3 e at most, in perchlorates, where our DFT code's match a calculation with all the electrons."}, "notes": ["A Bader charge is not an oxidation state: in a salt it's usually smaller, and in an alloy it also counts how the atoms share the space.", "Our own script averages the atoms' charges, and gives any maximum of the density on a bond between two like atoms of a non-metal or metalloid to those atoms.", "The remaining notes are on the crystal's structure and ground state.", "r²SCAN+U can choose the wrong magnetic order, or give one to a crystal that really has none."], "caution": "The crystal's structure or ground state is in some doubt; see the notes after the results.", "structure": {"cell": {"a": 4.885, "b": 4.906, "c": 5.301, "alpha": 63.32, "beta": 89.68, "gamma": 61.19}, "sites": [["Pd", "1a", 0, 0, 0], ["Cr", "1f", 0.5, 0, 0.5], ["F", "2i", 0.1105, 0.1503, 0.253], ["F", "2i", 0.2517, 0.1565, 0.7422], ["F", "2i", 0.4269, 0.4607, 0.2674]], "relaxed_in": "r²SCAN+U (U = 1 eV on Cr)", "starting_structure": "a calculated one, made by putting other elements into a structure from the Materials Project or the Crystallography Open Database and relaxing it with the learned potential PET-OMat"}, "values": {"mean_charges_e": {"Pd": 1.66, "Cr": 2.11, "F": -0.63}, "mean_basin_volumes_Å3": {"Pd": 12.2, "Cr": 7.3, "F": 12.7}}, "ground_state": {"method": "r²SCAN+U", "program": "our DFT code", "energy_above_hull_meV_per_atom": 42, "magnetic_order": "antiferromagnetic"}, "notes_on_the_results": {"notes": ["The remaining notes are on the crystal's structure and ground state.", "The crystal has moments on Pd, which has no U, and in our tests on such compounds the gap in r²SCAN+U was typically a third of HSE06's."]}, "run_times": {"this_property": ["Our DFT code, r²SCAN+U single point with Bader charges (16 atoms, 240 k-points, spin-polarised): 31 s on 16 vCPUs (AMD EPYC)."]}}